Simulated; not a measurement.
{"formula": "SrB2S4", "space_group": "P2_1/c", "property": "point defect", "of": {"defect": "Cl on S's site", "site": ["S", "4e", 0.2673, 0.0075, 0.8563]}, "method": {"name": "r²SCAN supercell at one k-point, searched from several starting structures in PBEsol, corrected for its size, and set against HSE06's band edges", "program": "VASP 6.6.1, with our DFT code for the band edges and the permittivity, and pydefect 0.10.1 for the correction", "known_error": "Twenty donors' levels were 0.15 eV from measured ones on average, but the seven deeper than 0.1 eV were 0.4 off and the worst 1.4; formation energies were 0.5 eV off for Schottky and Frenkel pairs, nearly all in halides, and a like calculation of neutral oxygen vacancies was 0.8 eV off."}, "notes": ["The remaining notes are on the crystal's structure and ground state.", "The gap in r²SCAN is typically 20 to 30% too narrow, by our tests."], "caution": "Some of these results are doubtful; see the notes after them.", "values": {"host_band_gap_eV": 3.83, "stable_charges": [1, -1], "further_charges_may_be_stable": true, "transition_levels": [{"charges": "+1/-1", "above_valence_band_eV": 2.06, "below_conduction_band_eV": 1.76}], "formation_energy_with_fermi_level_at_valence_band_top_eV": {"+1": -0.41, "0": 1.73, "-1": 3.73}, "formation_energy_with_fermi_level_in_mid_gap_eV": 1.51, "growth_for_these_energies": {"favours_the_defect": "most", "chemical_potentials_from_elements_at_0_K_eV": {"Cl": -1.97, "S": -0.58}, "in_equilibrium_with": ["solid BS from our own calculations", "solid SrCl₂ from the Materials Project"]}, "capture_of_a_carrier": {"charge_before": -1, "captures": "hole", "zero_phonon_line_eV": 1.99, "relaxation_energy_eV": 1.21, "mean_phonon_energy_meV": 41, "huang_rhys_factor": null, "classical_barrier_to_nonradiative_capture_eV": 0.13, "emission_peak_if_radiative_eV": 0.79, "emission_width_at_300_K_eV": 0.64}}, "structure": {"cell": {"a": 6.512, "b": 14.204, "c": 6.12, "beta": 109.98}, "sites": [["Sr", "4e", 0.1889, 0.1032, 0.3043], ["B", "4e", 0.2709, 0.7278, 0.8202], ["B", "4e", 0.4657, 0.5839, 0.5689], ["S", "4e", 0.0857, 0.7389, 0.0062], ["S", "4e", 0.2673, 0.0075, 0.8563], ["S", "4e", 0.3708, 0.5998, 0.8301], ["S", "4e", 0.4724, 0.1957, 0.0609]], "relaxed_in": "r²SCAN", "starting_structure": "a measured one from the Crystallography Open Database"}, "ground_state": {"method": "r²SCAN", "program": "our DFT code", "energy_above_hull_meV_per_atom": 0, "magnetic_order": "none"}, "notes_on_the_results": {"notes": ["Charges from +1 to −1 were calculated, in a supercell of 84 atoms whose images lie 10.3 Å apart. There, at one mean-value k-point, away from Γ, VASP relaxed 14 defect structures with PBEsol, and then, with r²SCAN, the best at each charge that the defect held. A relaxation stops, often at its first step in the second functional, once it is predicted to gain under 4 meV more in the first or 8 meV in the second, and that gain is counted. One that runs out of steps may have up to 50 meV left. The size correction (after Kumagai and Oba) uses a static permittivity of 8.4 to 10.9 by axis. Of three sites it is on the one that is lowest at a charge of +1, by 0.43 and 0.45 eV in PBEsol. Its other charges were started only there, and on another site its levels may differ. Of the four sites that S has, only three were calculated.", "Aligned by the mean electrostatic potential, HSE06's valence-band top lies 0.42 eV below r²SCAN's, and its conduction-band bottom 0.27 eV above r²SCAN's, whose gap is 3.13 eV with the supercell's settings. Unless it is said below, a deep level stays put while those edges move, so its depth changes by that edge's shift.", "The level (+1/−1) takes more than one electron at once, but there the charge 0 lies 0.07 eV higher, so near that a negative U isn't shown.", "At a charge of +1, it has 1 B at 1.98 Å, where S had 2 B at 1.97 Å (of which 1 B is now 2.99 Å away), and lies 0.5 Å off the site. At a charge of −1, it has 3 Sr at 2.73 to 3.20 Å, 2 B at 3.02 to 3.09 Å and 2 S at 3.26 to 3.29 Å, where S had 2 B at 1.97 Å, 1 S at 3.06 Å and 1 Sr at 3.25 Å, and lies 1.1 Å off the site, and one S atom has moved 0.7 Å away from the defect's site.", "At a charge of −1 the defect can capture a hole from the valence-band top, which frees 1.99 eV. The atoms then move, by 7.6 amu^½ Å in mass-weighted distance, and give 1.21 eV to phonons, so the emission peaks at 0.79 eV. Of that relaxation, 0.14 eV is the correction for the cell's size, mostly for the ions' polarisation beyond it. The motion and its forces are only those within the cell. By the forces that set off that motion, the phonons' mean energy is 41 meV, and so the Huang–Rhys factor is 29. That makes the band 0.52 eV wide at half its height in the cold, and 0.64 eV at 300 K. The two states' parabolas cross 0.13 eV up, which is the classical barrier to capture without light. Any error in HSE06's gap passes into these energies. This capture is at the level (0/−1), 1.99 eV above the valence-band top and 1.83 eV below the conduction-band bottom. That isn't among the levels above, since the state at a charge of 0 misses being stable by 0.07 eV where it comes nearest. In that state, with one unpaired electron and 60% of the atoms' spin on one B, it has 3 Sr at 2.87 to 3.12 Å, 2 B at 3.19 to 3.22 Å and 1 S at 3.29 Å, where S had 2 B at 1.97 Å, 1 S at 3.06 Å and 1 Sr at 3.25 Å, and lies 0.8 Å off the site, and 2 B atoms have moved 0.6 to 0.7 Å away from the defect's site. Stiff modes rule the phonons' mean energy, and far softer ones the atoms' motion, so that Huang–Rhys factor can't be trusted. In our tests in GaN, this method's emission peaks were 0.15 to 0.9 eV too low.", "Cl₂ is taken as no richer than at 1000 K and 1 bar, and all else is at 0 K. With the Fermi level less than 0.41 eV above the valence-band top, or less than 0.10 eV below the conduction-band bottom, its energy is below zero, so it would form until it had pushed the Fermi level back.", "Only the nearest neighbours are listed, so longer bonds may be left out. HSE06 often makes so wide a gap too narrow, by a few tenths of an eV or, in the widest, by over 2 eV, so levels may lie further from one edge or both than is given, and one just inside the true gap may be missed. The edges' error also passes into the formation energies of charged states, and of those with a shallow or localised carrier."]}, "run_times": {"this_property": ["Our DFT code, r²SCAN single point (28 atoms, 20 k-points): 17 s on 4 vCPUs (AMD EPYC).", "Our DFT code, HSE06 single point with band energies (28 atoms, 12 k-points, bands at 1 k-point): 1.8 min on 16 vCPUs (AMD EPYC).", "Our DFT code, r²SCAN single point with band energies (28 atoms, 40 k-points, bands at 4 k-points): 12 s on 16 vCPUs (AMD EPYC).", "Our DFT code, r²SCAN DFPT Γ-point phonons, permittivity and Born charges with their ground state (28 atoms, 20 k-points, 80-point k-mesh for the density and further k-points of its own for the field's response): 2.5 min on 16 vCPUs (AMD EPYC).", "pydefect, finite-size charge corrections, 14 runs: 2 to 4 s each on 4 vCPUs (AMD EPYC), summing to 44 s.", "Its runs, timed or not, include those on the perfect crystal, and any on an element, but not those behind its hull of competing phases."]}}